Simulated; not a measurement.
{"formula": "Ba7Ta3O15", "space_group": "P1", "property": "dielectric response", "method": {"name": "r²SCAN finite displacements for the vibrations and the Born charges, by forces and Berry phases, and HSE06 perturbation theory for the electronic permittivity, at 0 K, in its magnetic order", "program": "dft", "known_error": "In our tests of this method on magnetic insulators in which HSE06 gave a value, most of them with a U, the electronic permittivity was typically 5% from the measured one (12 crystals, whose mean errors reached 10%), and the static one typically 7% (15, many measured at room temperature, whose mean errors reached 21%)."}, "notes": ["Perturbation theory here doesn't take r²SCAN with spin, so the electronic permittivity is HSE06's, on the same structure.", "The indices and the reflectance, at normal incidence, hold well below the gap and above the vibrations, and the polarisability is by Clausius and Mossotti's relation. A single permittivity is a mean over directions, and the single index and the reflectance follow from the mean electronic permittivity. The principal indices are listed lowest first, and the birefringence is their spread.", "Tensors have x along a and y in the plane of a and b, and a Born tensor is that of the atom at its site's listed position, with a row for each direction of the field. An element's sites are numbered in the structure's order.", "The listed frequencies are harmonic, at Γ and transverse, with each degenerate set given once. Stability away from Γ wasn't calculated.", "The values leave out spin–orbit coupling.", "The remaining notes are on the crystal's structure and ground state.", "Where the moments lie on non-metals, the gap in r²SCAN can be far narrower than a hybrid functional's.", "r²SCAN can choose the wrong magnetic order, or give one to a crystal that really has none."], "caution": "Some of these results are doubtful; see the notes after them.", "values": {"static_permittivity": null, "electronic_permittivity": 3.9, "ionic_permittivity": null, "refractive_index": 1.97, "principal_refractive_indices": [1.942, 1.979, 2.001], "birefringence": 0.059, "reflectance_below_the_gap": 0.107, "electronic_polarisability_Å3_per_formula_unit": 48.7, "static_permittivity_tensor": null, "electronic_permittivity_tensor": [[3.91, 0, -0.01], [0, 3.9, 0.11], [-0.01, 0.11, 3.87]], "born_charges_e": [{"site": "Ba1", "mean": 3.14, "tensor": [[3.12, -0.14, -0.11], [0.5, 3.04, -0.03], [0.34, -0.01, 3.27]]}, {"site": "Ba2", "mean": 2.66, "tensor": [[2.82, -0.11, 0.04], [-0.07, 2.53, -0.09], [-0.39, -0.03, 2.64]]}, {"site": "Ba3", "mean": 2.71, "tensor": [[2.93, -0.03, -0.09], [-0.28, 2.6, 0.07], [-0.16, -0.09, 2.61]]}, {"site": "Ba4", "mean": 2.71, "tensor": [[2.84, 0.32, -0.12], [0.07, 2.53, -0.01], [-0.07, -0.28, 2.77]]}, {"site": "Ba5", "mean": 3.11, "tensor": [[3.24, -0.02, -0.13], [0.02, 3.09, -0.18], [-0.05, 0.08, 3.01]]}, {"site": "Ba6", "mean": 2.57, "tensor": [[2.67, 0.1, 0.07], [0.22, 2.5, -0.1], [-0.06, -0.01, 2.54]]}, {"site": "Ba7", "mean": 2.68, "tensor": [[2.91, -0.12, -0.05], [-0.12, 2.69, 0.03], [0.17, 0.08, 2.45]]}, {"site": "Ba8", "mean": 2.69, "tensor": [[2.79, -0.06, 0.3], [0.03, 2.68, 0.06], [0.24, 0.01, 2.6]]}, {"site": "Ba9", "mean": 2.78, "tensor": [[2.78, 0.15, 0.09], [0.06, 2.74, 0.46], [-0.05, 0.13, 2.83]]}, {"site": "Ba10", "mean": 3.07, "tensor": [[3.25, -0.24, -0.11], [0.01, 3.09, -0.13], [0.04, 0.08, 2.87]]}, {"site": "Ba11", "mean": 2.84, "tensor": [[2.96, 0.16, -0.04], [0.05, 2.86, 0.14], [-0.11, 0.24, 2.7]]}, {"site": "Ba12", "mean": 2.76, "tensor": [[2.98, -0.05, -0.03], [-0.19, 2.59, 0.21], [0.07, 0.12, 2.72]]}, {"site": "Ba13", "mean": 3.21, "tensor": [[3.29, 0.12, 0.19], [-0.14, 3.23, -0.15], [-0.08, 0.02, 3.1]]}, {"site": "Ba14", "mean": 2.59, "tensor": [[2.69, -0.09, -0.23], [-0.09, 2.49, -0.12], [-0.12, -0.15, 2.6]]}, {"site": "Ta1", "mean": 5.73, "tensor": [[5.83, 0.06, 0.02], [-0.17, 5.47, 0], [-0.16, 0.04, 5.9]]}, {"site": "Ta2", "mean": 4.55, "tensor": [[3.8, 0.91, 0.49], [0.84, 4.75, -1.0], [0.67, -1.08, 5.11]]}, {"site": "Ta3", "mean": 5.81, "tensor": [[5.13, 0.02, 0.06], [0.03, 6.11, 0.09], [-0.03, -0.01, 6.19]]}, {"site": "Ta4", "mean": 4.44, "tensor": [[3.98, -0.48, -0.5], [-0.82, 4.2, -1.19], [-0.77, -1.24, 5.13]]}, {"site": "Ta5", "mean": 5.79, "tensor": [[5.74, 0.28, -0.12], [0.1, 5.53, -0.12], [0.18, -0.09, 6.11]]}, {"site": "Ta6", "mean": 5.2, "tensor": [[4.58, -0.08, -0.05], [-0.06, 5.41, 0.34], [-0.13, -0.27, 5.61]]}, {"site": "O1", "mean": -2.5, "tensor": [[-2.16, -0.02, -0.13], [-0.07, -2.05, -0.59], [-0.24, -0.38, -3.3]]}, {"site": "O2", "mean": -2.6, "tensor": [[-2.01, -0.02, 0.06], [-0.09, -2.75, 0.82], [0.05, 0.79, -3.04]]}, {"site": "O3", "mean": -1.8, "tensor": [[-2.3, -0.19, -0.21], [-0.42, -1.48, 0.17], [-0.23, 0.06, -1.61]]}, {"site": "O4", "mean": -2.25, "tensor": [[-4.24, -0.01, -0.05], [0.04, -1.26, -0.07], [0.09, -0.03, -1.26]]}, {"site": "O5", "mean": -2.61, "tensor": [[-1.9, -0.04, 0.08], [0.01, -2.44, 0.79], [0.14, 0.7, -3.49]]}, {"site": "O6", "mean": -2.26, "tensor": [[-1.31, 0.33, 0.11], [0.17, -3.24, -0.7], [-0.03, -0.73, -2.23]]}, {"site": "O7", "mean": -2.59, "tensor": [[-1.7, 0.12, 0.01], [0.2, -3.7, -1.01], [0.11, -0.92, -2.37]]}, {"site": "O8", "mean": -2.29, "tensor": [[-3.48, -0.49, -0.23], [-0.61, -1.59, 0.2], [-0.4, 0.23, -1.8]]}, {"site": "O9", "mean": -2.35, "tensor": [[-1.51, -0.08, -0.12], [-0.05, -2.12, 1.18], [-0.13, 1.24, -3.41]]}, {"site": "O10", "mean": -2.6, "tensor": [[-3.93, 0.29, 0.15], [0.12, -1.99, -0.09], [0.09, -0.07, -1.9]]}, {"site": "O11", "mean": -2.32, "tensor": [[-1.45, 0.18, 0.31], [0.39, -2.81, -0.78], [0.43, -0.81, -2.7]]}, {"site": "O12", "mean": -2.52, "tensor": [[-1.49, -0.07, -0.08], [-0.1, -2.3, 1.14], [0.01, 1.04, -3.76]]}, {"site": "O13", "mean": -2.5, "tensor": [[-1.55, 0.04, -0.08], [0.11, -2.25, 0.98], [-0.16, 1.1, -3.7]]}, {"site": "O14", "mean": -1.51, "tensor": [[-1.18, -0.62, -0.42], [-0.2, -1.73, -0.23], [-0.26, -0.07, -1.62]]}, {"site": "O15", "mean": -2.63, "tensor": [[-3.98, -0.01, 0.13], [-0.17, -1.93, -0.08], [-0.04, -0.13, -1.98]]}, {"site": "O16", "mean": -2.34, "tensor": [[-1.54, 0, 0.14], [0, -2.22, 1.31], [0.2, 1.22, -3.28]]}, {"site": "O17", "mean": -2.56, "tensor": [[-1.7, -0.13, -0.03], [-0.25, -3.62, -0.92], [-0.12, -0.93, -2.36]]}, {"site": "O18", "mean": -2.39, "tensor": [[-3.93, -0.31, 0.12], [-0.09, -1.53, 0.2], [0.13, 0.14, -1.72]]}, {"site": "O19", "mean": -2.17, "tensor": [[-3.54, 0.02, 0.08], [-0.01, -1.44, -0.08], [0.06, 0, -1.54]]}, {"site": "O20", "mean": -1.42, "tensor": [[-1.18, 0.84, 0.51], [0.63, -1.5, -0.01], [0.37, 0.05, -1.56]]}, {"site": "O21", "mean": -2.62, "tensor": [[-1.87, 0.01, 0.19], [0.01, -2.38, 0.81], [0.03, 0.76, -3.62]]}, {"site": "O22", "mean": -1.9, "tensor": [[-2.76, -0.02, -0.22], [0.25, -1.44, 0.08], [0.08, 0.16, -1.49]]}, {"site": "O23", "mean": -2.65, "tensor": [[-2.0, -0.07, 0.18], [0.09, -2.75, 0.77], [0.05, 0.8, -3.19]]}, {"site": "O24", "mean": -2.5, "tensor": [[-2.1, 0.21, 0.26], [0.18, -2.18, -0.53], [0.36, -0.25, -3.22]]}, {"site": "O25", "mean": -2.46, "tensor": [[-2.08, 0.38, -0.13], [0.33, -3.13, 0.32], [-0.19, 0.52, -2.16]]}, {"site": "O26", "mean": -2.51, "tensor": [[-1.62, 0.08, 0.19], [0.14, -3.64, -1.13], [0.19, -1.18, -2.28]]}, {"site": "O27", "mean": -2.63, "tensor": [[-3.95, -0.35, -0.25], [-0.21, -1.98, 0.01], [-0.26, 0, -1.96]]}, {"site": "O28", "mean": -2.63, "tensor": [[-4.07, -0.11, -0.25], [0.06, -1.89, -0.02], [-0.09, -0.04, -1.93]]}, {"site": "O29", "mean": -2.5, "tensor": [[-1.71, -0.27, -0.06], [-0.02, -3.59, -1.21], [0.06, -1.24, -2.21]]}, {"site": "O30", "mean": -2.46, "tensor": [[-2.12, -0.37, 0.06], [-0.41, -3.2, 0.38], [0.16, 0.46, -2.07]]}], "infrared_active_frequencies_cm-1": [31, 37, 41, 47, 49, 50, 55, 57, 59, 61, 62, 65, 67, 68, 69, 70, 74, 76, 79, 81, 82, 84, 86, 87, 91, 93, 93, 94, 95, 100, 100, 101, 105, 107, 108, 109, 110, 113, 114, 116, 116, 119, 120, 121, 124, 129, 130, 131, 132, 134, 137, 138, 139, 143, 144, 146, 148, 150, 152, 157, 158, 160, 162, 165, 169, 176, 179, 184, 193, 202, 206, 208, 209, 216, 219, 222, 227, 235, 240, 243, 247, 252, 253, 264, 266, 270, 275, 276, 286, 290, 297, 300, 302, 307, 309, 313, 320, 323, 331, 336, 339, 341, 343, 352, 358, 360, 362, 377, 384, 395, 403, 405, 407, 409, 415, 425, 435, 452, 453, 489, 498, 501, 505, 507, 516, 524, 526, 530, 536, 547, 553, 559, 593, 609, 621, 627, 633, 656, 670, 677, 702, 725, 779, 783, 786, 789, 800], "permittivity_that_each_adds": null, "other_optical_frequencies_cm-1": [], "highest_polar_longitudinal_frequency_cm-1": 804}, "structure": {"cell": {"a": 9.007, "b": 10.622, "c": 10.641, "alpha": 79.57, "beta": 64.62, "gamma": 64.59}, "sites": [["Ba", "1a", 0, 0, 0], ["Ba", "1a", -0.0202, 0.9268, 0.6556], ["Ba", "1a", 0.0643, 0.1371, 0.2728], ["Ba", "1a", 0.1602, 0.332, 0.84], ["Ba", "1a", 0.1733, 0.4689, 0.1727], ["Ba", "1a", 0.2986, 0.5133, 0.4324], ["Ba", "1a", 0.3932, 0.7207, 0.0558], ["Ba", "1a", 0.4093, 0.9215, 0.6488], ["Ba", "1a", 0.5027, 0.1258, 0.2655], ["Ba", "1a", 0.6323, 0.1729, 0.5311], ["Ba", "1a", 0.6625, 0.3238, 0.856], ["Ba", "1a", 0.7265, 0.5164, 0.4435], ["Ba", "1a", 0.8129, 0.6518, 0.7078], ["Ba", "1a", 0.8212, 0.7292, 0.0651], ["Ta", "1a", 0.0886, 0.2238, 0.5696], ["Ta", "1a", 0.312, 0.6158, 0.7481], ["Ta", "1a", 0.4059, 0.8236, 0.3522], ["Ta", "1a", 0.4842, 0.0419, 0.958], ["Ta", "1a", 0.7188, 0.4259, 0.1355], ["Ta", "1a", 0.9345, 0.8238, 0.3555], ["O", "1a", 0.0444, 0.757, 0.1625], ["O", "1a", 0.0629, 0.0976, 0.7326], ["O", "1a", 0.1309, 0.5811, 0.708], ["O", "1a", 0.14, 0.826, 0.3619], ["O", "1a", 0.1539, 0.2983, 0.3801], ["O", "1a", 0.1444, 0.792, 0.8286], ["O", "1a", 0.2495, 0.0081, 0.4444], ["O", "1a", 0.3347, -0.025, 0.9274], ["O", "1a", 0.2962, 0.5026, 0.9052], ["O", "1a", 0.3294, 0.1886, 0.557], ["O", "1a", 0.3234, 0.1962, 0.0821], ["O", "1a", 0.3462, 0.7317, 0.5378], ["O", "1a", 0.4271, 0.9153, 0.166], ["O", "1a", 0.4283, 0.444, 0.6239], ["O", "1a", 0.4964, 0.4307, 0.1338], ["O", "1a", 0.5231, 0.1556, 0.8021], ["O", "1a", 0.5175, 0.6407, 0.2605], ["O", "1a", 0.5368, 0.6213, 0.7149], ["O", "1a", 0.6174, 0.8238, 0.3449], ["O", "1a", 0.7063, 0.8659, 0.8731], ["O", "1a", 0.6578, 0.3495, 0.3242], ["O", "1a", 0.6949, 0.0293, 0.9948], ["O", "1a", 0.7335, 0.5574, 0.9745], ["O", "1a", 0.7642, 0.8891, 0.547], ["O", "1a", 0.8335, 0.0135, 0.2883], ["O", "1a", 0.8809, 0.2655, 0.0267], ["O", "1a", 0.8954, 0.4684, 0.1641], ["O", "1a", 0.8858, 0.209, 0.5529], ["O", "1a", 0.9556, 0.3857, 0.6783], ["O", "1a", 0.9594, 0.6332, 0.4192]], "relaxed_in": "r²SCAN", "starting_structure": "a guess, made by putting other elements into another crystal's structure, and relaxing or resizing it with learned potentials"}, "ground_state": {"method": "r²SCAN", "program": "dft", "energy_above_hull_meV_per_atom": 21, "magnetic_order": "ferromagnetic", "kind_of_order_is_decided_in_this_method": false}, "notes_on_the_results": {"notes": ["The static permittivity is too unsure to count as a result. A polar vibration, at 37 cm⁻¹, is too near zero to tell whether the crystal would distort, since for such a vibration a real frequency under 60 cm⁻¹ can't be told from an imaginary one. As calculated, the static permittivity would be principal values of 21.5, 25.8 and 29.0, with a mean of 25.5. The lowest vibration that adds 0.1 or more is at 31 cm⁻¹ (kinetic energy 47% Ba, 43% O and 10% Ta). The polar vibrations' mean frequency, weighted by what each adds and taken over inverse squares, is only roughly 70 cm⁻¹.", "The lowest optical vibration's kinetic energy is 47% Ba, 43% O and 10% Ta, and the highest one's 99% O.", "Where the gap without exact exchange is narrow or closed, as it is here, HSE06's electronic permittivity can be far off.", "A comparison in PBEsol, on the crystal relaxed again, gave no result. In PBEsol the least direct gap is only 0.26 eV, under our limit of 0.3 eV, below which the response to a field may not be converged. That relaxation, and any run in PBEsol with phonons or Berry phases, count in this record's times, but not in its values.", "The remaining notes are on the crystal's structure and ground state.", "The crystal's relaxation moved far from the starting structure.", "The magnetic order is undecided, since the lowest states are too close to rank with confidence."]}, "run_times": {"this_property": ["r²SCAN finite-difference Γ-point phonons with their ground state (50 atoms, 36 k-points, spin-polarised): 5.5 h on 16 vCPUs (Intel Xeon).", "r²SCAN single point with Berry-phase polarisation, 301 runs (50 atoms, 4×4×4 k-mesh, spin-polarised): 85 s to 7.1 min each on 16 vCPUs, summing to 16 h.", "HSE06 single point (50 atoms, 12 k-points, spin-polarised): 6.4 min on 16 vCPUs (Intel Xeon).", "HSE06 DFPT permittivity and Born charges with their ground state (50 atoms, 12 k-points, further k-points of its own for the field's response, spin-polarised): 74 min on 32 vCPUs (Intel Xeon).", "PBEsol single point, 3 runs (50 atoms, spin-polarised): from 51 s (3×3×3 k-mesh) to 3.4 min (72 k-points) on 16 vCPUs (Intel Xeon), summing to 7.5 min.", "PBEsol relaxation (50 atoms, 36 k-points, spin-polarised, 10 steps): 3.8 min on 16 vCPUs (Intel Xeon).", "PBEsol single point with band energies, 2 runs (50 atoms, 72 k-points, spin-polarised): 6.3 min (bands at 59 k-points) and 6.7 min (bands at 127 k-points) on 16 vCPUs (Intel Xeon).", "Together these used 395 vCPU-hours."]}}